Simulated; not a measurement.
{"formula": "InVO4", "space_group": "C2/m", "property": "core-level binding energy in X-ray photoemission", "of": {"line": "O 1s"}, "method": {"name": "HSE06 without the valence electrons' spin–orbit coupling, with a core electron taken out of one atom in a supercell of 72 atoms, and the valence electrons relaxed (ΔSCF)", "program": "dft", "known_error": "In our tests without moments, this calculation in HSE06 missed 25 measured lines of B to Ti by 0.45 eV on average, mostly on the low side."}, "notes": ["The hole leaves the supercell charged. The DFT code adds 0.41 eV for its periodic images, with the electrons' permittivity of 4.1 to 6.3 that it gives in r²SCAN.", "Counted from the valence band's top, an energy tells as much of that top as of the atom's charge, and a spectrum that is counted from the Fermi level would lie higher.", "The sites of O are numbered as the structure lists them, and a value without a site is the mean over its atoms.", "The energies are the calculation's own, with no measured line to set their scale. In the supercell, the DFT code's search for a lower state of the electrons was off. Satellites, vibrations and surfaces are left out.", "The remaining notes are on the crystal's structure and ground state.", "A crystal with this formula and space group has been made, but this one began from another, predicted structure, and needn't have the same arrangement of atoms.", "In our tests on thirteen oxides of pentavalent V, the gap in r²SCAN was from 13% narrower than the measured one to 30% wider, and more often wider."], "values": {"binding_energy_from_the_valence_band_top_eV": 526.8, "binding_energy_from_the_valence_band_top_by_site_eV": {"O1": 526.92, "O2": 527.16, "O3": 526.97, "O4": 526.16}, "counted_from": "the valence band's top"}, "structure": {"cell": {"a": 12.863, "b": 3.71, "c": 6.873, "beta": 106.64}, "sites": [["In", "4i", 0.1948, 0, 0.2923], ["V", "4i", 0.0944, 0, 0.7224], ["O", "4i", 0.0439, 0, 0.3523], ["O", "4i", 0.1299, 0, -0.0266], ["O", "4i", 0.2397, 0, 0.6473], ["O", "4i", 0.3824, 0, 0.3101]], "relaxed_in": "r²SCAN", "starting_structure": "a guess, made by putting other elements into a known structure and scaling its cell"}, "ground_state": {"method": "r²SCAN", "program": "dft", "energy_above_hull_meV_per_atom": 112, "magnetic_order": "none"}, "notes_on_the_results": {"notes": ["The same calculation in plain r²SCAN gives a mean of 528.12 eV. Part of that difference is the core's own, and alike in all of the element's crystals.", "The energies include +0.05 eV, by which a finer search of the k-points moves their zero in the ground state's own functional.", "The remaining notes are on the crystal's structure and ground state.", "The crystal lies 112 meV per atom above another structure of this formula, a measured one (COD 2106117) in space group Cmcm."]}, "run_times": {"this_property": ["HSE06 single point (12 atoms, 60 k-points): 16 s on 16 vCPUs (Intel Xeon).", "r²SCAN DFPT permittivity and Born charges with their ground state (12 atoms, 135 k-points, further k-points of its own for the field's response): 10 s on 16 vCPUs (AMD EPYC).", "pydefect, image-charge correction: 1 s on 4 vCPUs (Intel Xeon).", "HSE06 ΔSCF core-level binding energy from a ground state and a spin-polarised core-hole run, 4 runs (72 atoms, 9 k-points): 17 to 36 min each on 32 vCPUs (Intel Xeon), summing to 89 min.", "r²SCAN single point (12 atoms, 54 k-points): 13 s on 4 vCPUs (Intel Xeon).", "r²SCAN ΔSCF core-level binding energy from a ground state and a spin-polarised core-hole run, 4 runs (72 atoms, 9 k-points): 1.7 to 2.1 min each on 16 vCPUs (Intel Xeon), summing to 7.9 min.", "Together these used 50 vCPU-hours."]}}